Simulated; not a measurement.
{"material": "amorphous SiO₂/largely crystalline HfO₂ with an oxide layer of 50% Gd and 50% Zr", "family": "dipole layers between amorphous silica and largely crystalline hafnia", "design": {"dopant": "Gd", "codopant": "Zr", "share": 50}, "added_cations_1e14_per_cm2": {"Gd": 3.63, "Zr": 3.63}, "method": "Learned potentials made this structure. NEP89 quenched the two films, and PET-MAD relaxed them, and then, with every mass set to 25 u, melted the middle of the stack at 5000 K, held it at 3200 K for 4.5 ps, cooled it to 1400 K in 9 ps and then to 100 K, and relaxed it. r²SCAN in VASP at 420 eV (PAW, Γ point, dipole correction) then relaxed it for up to 12 steps, towards 0.12 eV/Å. Atoms tagged 0 stayed where the potentials put them, and those tagged 2 moved as one body. A threshold shift is the vacuum step of a blank, which is the same stack with a layer of HfO₂, less this stack's. The learned potential is poor for open 4f shells, so it melted Y in place of Gd, and only the DFT relaxation tells the two apart. There Gd is trivalent, with its 4f electrons held in the core, so their levels are left out of the gap. Our DFT code has no PAW file of Eu, Gd or Yb with 4f in the core, so VASP calculated these cells. The undoped ones are our DFT code's.", "check_against_measurements": "This method missed its check: for six elements, differences between mean shifts were 0.32 V off, where 0.25 was allowed and predicting no change gives 0.44. That supports a large change's direction, and not its size. The other quantities are unchecked. Measured with Gd alone, in other stacks: about −0.35 V from a cap of unknown dose, though +0.11 V without the gate's silicon overlayer (Caraveo-Frescas et al., Applied Physics Letters, 2012). No measured shift was compared for Zr.", "limits": "There is no silicon channel, gate metal or fixed charge, and the layer was put at the interface by hand. The potentials have no explicit long-range electrostatics. PET-MAD's energies favour large dipoles more than r²SCAN's do, so it probably exaggerates differences between layers. The slab's free faces can set its gap. The melt's height is fixed by an assumed volume for each oxide, which the added thickness mostly repeats.", "note": "This is one small glass. Its step scatters from glass to glass by 0.6 to 1.2 V, depending on the layer, so only the mean of many is a prediction. A state's shares are of its weight inside VASP's PAW spheres, and another division would give other shares.", "zero_of_the_shifts": "The blank only adds HfO₂ to HfO₂, which should shift nothing, yet its vacuum step lies 0.26 ± 0.05 V from that of the stack with no layer, for an unknown cause. So the zero of these shifts is unsure by about that much, and those from the blank were mostly more negative than the measured ones. This layer's mean shift is negative from the blank and positive from the stack with no layer, so the calculation doesn't show which way it moves a threshold.", "threshold_shift_of_all_cells_V": {"mean": -0.202, "standard_error": 0.063, "cells": 128, "mean_from_the_stack_with_no_layer": 0.063}, "r2SCAN": {"vacuum_step_hafnia_less_silica_eV": -1.696, "slab_gap_eV": 3.738, "highest_filled_state_shares": {"O": 0.96, "Si": 0.01, "Hf": 0.02, "Zr": 0.0, "Gd": 0.02}, "lowest_empty_state_shares": {"O": 0.13, "Si": 0.0, "Hf": 0.83, "Zr": 0.03, "Gd": 0.0}, "threshold_shift_V": 0.42, "largest_force_left_eV_per_angstrom": 0.294, "dopants": {"Gd": {"effective_coordination_number": 5.67, "oxygen_bond_angstrom": 2.333, "share_of_its_oxygens_on_Si": 0.47, "share_of_its_oxygens_on_Hf": 0.58}, "Zr": {"effective_coordination_number": 5.0, "oxygen_bond_angstrom": 2.052, "share_of_its_oxygens_on_Si": 0.1, "share_of_its_oxygens_on_Hf": 0.85}}, "Si_O_Si_bridges": 42, "oxygens_on_one_Si": 12, "O_O_bonds": 0}, "structure_from_the_learned_potentials": {"cell_angstrom": [10.5, 10.5, 29.0], "elements": "O O O O O O Si O Si Si Si O O O O O Si Si Si O O O O O O Si Si Si O O O Si O O O O Si O O O O Si O O O O Si Si O O Si Si O O Si O O O O O Si Si Si Si O O O Si O O O Si O O Hf O O Hf Hf Hf O O O Hf O O O O Hf O O O Hf O O Hf O O O O Hf O Hf O O Hf O O O O O O Hf Hf Hf O Hf Hf O O O Hf Hf O Hf O O O Hf O Hf O O O O O O O O Hf Hf O O Hf O Zr Gd O O Zr O O Zr O Zr O Gd O O O O O O Gd O Gd", "tags": "0100011001001011101011011001110111101000011011110111000011000001101010102222111211211221221221212221112212222111221111111222111212112121212222111111111111111111111111", "positions_angstrom": [[2.609, 7.785, 8.091], [4.882, 3.178, 12.009], [5.663, 5.964, 8.308], [4.306, 8.141, 6.143], [8.296, 1.01, 5.979], [6.614, 7.408, 11.533], [9.692, 10.053, 12.201], [8.242, 5.737, 7.303], [5.286, 4.387, 8.242], [8.444, 3.534, 11.106], [10.488, 8.053, 6.257], [6.395, 3.799, 7.232], [5.386, 1.167, 13.78], [2.153, 3.563, 5.523], [7.567, 4.94, 11.225], [1.385, 9.888, 9.061], [2.043, 4.951, 11.521], [8.825, 5.439, 5.816], [1.285, 8.275, 8.866], [3.838, 4.085, 7.58], [4.98, 1.276, 10.068], [1.116, 6.081, 12.34], [0.274, 1.742, 5.813], [7.247, 2.407, 11.015], [5.707, 9.253, 13.011], [6.728, 1.001, 6.31], [0.624, 3.317, 6.057], [7.824, 5.763, 15.052], [7.95, 6.915, 9.464], [9.966, 0.137, 10.693], [6.477, 1.127, 7.938], [5.745, 0.193, 9.126], [9.298, 3.247, 12.447], [6.467, 9.772, 10.296], [5.475, 3.806, 9.682], [6.797, 8.0, 7.327], [0.462, 3.511, 9.233], [1.538, 8.068, 5.739], [9.853, 0.628, 8.007], [2.889, 5.972, 6.068], [6.051, 10.086, 5.886], [0.332, 7.354, 11.726], [0.956, 1.986, 9.575], [4.785, 4.361, 5.163], [4.027, 9.707, 15.005], [1.335, 4.586, 10.062], [5.481, 10.156, 14.382], [0.277, 0.533, 9.34], [9.567, 6.902, 5.519], [9.402, 3.607, 9.787], [6.704, 9.043, 11.751], [7.888, 6.522, 11.014], [9.976, 4.324, 5.487], [4.895, 9.647, 8.207], [7.15, 6.618, 8.12], [6.222, 2.207, 5.326], [5.512, 4.615, 18.333], [1.034, 7.617, 10.298], [7.487, 4.775, 5.054], [0.604, 3.731, 7.611], [3.409, 4.463, 6.046], [5.507, 8.925, 6.889], [6.265, 3.812, 5.612], [5.628, 2.612, 10.728], [3.507, 5.52, 11.369], [0.049, 7.833, 7.909], [9.798, 0.738, 13.3], [2.859, 7.511, 6.507], [9.291, 6.9, 11.644], [9.984, 9.557, 5.908], [8.18, 9.484, 12.233], [9.77, 0.587, 6.4], [8.888, 3.539, 21.932], [1.895, 8.79, 21.939], [7.139, 10.204, 22.418], [3.639, 1.144, 23.946], [8.984, 6.841, 15.345], [0.46, 2.494, 13.39], [3.46, 0.468, 18.471], [5.39, 2.291, 23.52], [6.728, 10.367, 15.413], [1.947, 1.619, 19.295], [3.644, 8.835, 23.897], [10.192, 7.396, 16.792], [3.481, 4.934, 14.121], [1.892, 6.068, 22.13], [7.141, 6.394, 23.942], [7.283, 7.483, 20.061], [7.14, 4.954, 22.416], [1.891, 3.54, 21.935], [0.123, 7.608, 18.982], [5.394, 3.537, 21.933], [3.64, 10.203, 22.421], [7.091, 9.985, 20.1], [8.89, 8.788, 21.936], [9.894, 3.779, 16.56], [0.142, 6.394, 23.944], [5.389, 0.816, 22.132], [7.141, 1.145, 23.942], [0.732, 8.829, 15.848], [8.868, 8.81, 19.657], [6.776, 5.702, 16.352], [8.89, 2.291, 23.517], [3.642, 3.586, 23.891], [5.43, 7.15, 18.406], [1.893, 7.539, 23.522], [1.891, 0.818, 22.131], [0.14, 1.146, 23.944], [3.642, 6.392, 23.942], [3.674, 4.442, 20.26], [7.195, 4.802, 20.257], [2.314, 4.433, 18.071], [0.141, 10.205, 22.42], [3.641, 4.954, 22.416], [3.812, 5.862, 18.559], [9.861, 1.755, 16.342], [1.778, 3.539, 19.736], [0.331, 0.854, 17.922], [8.707, 4.731, 18.069], [3.307, 7.341, 19.78], [9.101, 10.321, 18.213], [5.391, 7.54, 23.518], [1.891, 2.291, 23.52], [0.14, 8.836, 23.895], [2.446, 4.823, 15.829], [3.651, 9.97, 20.269], [0.16, 4.619, 20.344], [8.89, 0.815, 22.129], [8.89, 3.65, 19.778], [5.389, 8.788, 21.933], [7.2, 6.191, 18.466], [5.158, 9.861, 18.13], [5.391, 6.066, 22.127], [8.533, 4.206, 15.172], [7.138, 8.837, 23.892], [3.542, 6.224, 16.647], [7.141, 3.588, 23.894], [0.543, 5.583, 16.554], [0.138, 3.587, 23.891], [0.14, 4.955, 22.417], [8.891, 7.54, 23.521], [8.892, 6.067, 22.13], [7.393, 2.3, 19.484], [5.633, 3.304, 19.863], [8.42, 7.701, 17.838], [5.603, 3.907, 16.281], [7.39, 1.949, 14.484], [0.261, 8.814, 12.5], [4.783, 1.954, 18.745], [2.1, 10.157, 15.201], [7.014, 6.052, 13.736], [1.854, 3.495, 12.355], [1.666, 8.547, 19.852], [10.355, 2.757, 18.608], [5.442, 8.645, 19.777], [6.816, 2.384, 16.57], [5.202, 5.344, 12.751], [5.937, 3.643, 14.353], [3.724, 3.224, 16.042], [0.858, 3.535, 15.033], [1.974, 1.123, 13.811], [2.144, 0.92, 16.693], [1.811, 9.68, 18.273], [6.974, 0.616, 17.884], [0.082, 9.897, 20.354], [3.756, 2.641, 13.773]]}, "structure_after_r2SCAN": {"cell_angstrom": [10.5, 10.5, 29.0], "elements": "O O O O O O Si O Si Si Si O O O O O Si Si Si O O O O O O Si Si Si O O O Si O O O O Si O O O O Si O O O O Si Si O O Si Si O O Si O O O O O Si Si Si Si O O O Si O O O Si O O Hf O O Hf Hf Hf O O O Hf O O O O Hf O O O Hf O O Hf O O O O Hf O Hf O O Hf O O O O O O Hf Hf Hf O Hf Hf O O O Hf Hf O Hf O O O Hf O Hf O O O O O O O O Hf Hf O O Hf O Zr Gd O O Zr O O Zr O Zr O Gd O O O O O O Gd O Gd", "tags": "0100011001001011101011011001110111101000011011110111000011000001101010102222111211211221221221212221112212222111221111111222111212112121212222111111111111111111111111", "positions_angstrom": [[2.609, 7.785, 8.091], [4.73, 3.158, 11.929], [5.663, 5.964, 8.308], [4.306, 8.141, 6.143], [8.296, 1.01, 5.979], [6.6, 7.416, 11.414], [9.681, 10.06, 12.164], [8.242, 5.737, 7.303], [5.286, 4.387, 8.242], [8.41, 3.495, 11.085], [10.488, 8.053, 6.257], [6.395, 3.799, 7.232], [5.312, 1.182, 13.7], [2.153, 3.563, 5.523], [7.583, 4.924, 11.144], [1.408, 9.902, 9.024], [1.962, 4.95, 11.494], [8.825, 5.439, 5.816], [1.288, 8.288, 8.858], [3.838, 4.085, 7.58], [4.958, 1.24, 10.052], [1.137, 6.133, 12.359], [0.274, 1.742, 5.813], [7.172, 2.39, 11.133], [5.676, 9.31, 12.816], [6.728, 1.001, 6.31], [0.624, 3.317, 6.057], [7.92, 5.87, 14.832], [7.989, 6.91, 9.442], [9.979, 0.123, 10.662], [6.477, 1.127, 7.938], [5.755, 0.194, 9.098], [9.267, 3.216, 12.429], [6.565, 9.798, 10.199], [5.522, 3.777, 9.665], [6.797, 8.0, 7.327], [0.401, 3.49, 9.22], [1.538, 8.068, 5.739], [9.853, 0.628, 8.007], [2.889, 5.972, 6.068], [6.051, 10.086, 5.886], [0.34, 7.381, 11.722], [0.967, 1.992, 9.561], [4.785, 4.361, 5.163], [4.037, 9.591, 14.807], [1.155, 4.623, 10.08], [5.463, 10.143, 14.222], [0.296, 0.537, 9.323], [9.567, 6.902, 5.519], [9.319, 3.472, 9.733], [6.729, 9.04, 11.633], [7.907, 6.514, 10.996], [9.976, 4.324, 5.487], [4.895, 9.647, 8.207], [7.15, 6.618, 8.12], [6.222, 2.207, 5.326], [5.552, 4.633, 18.091], [1.044, 7.655, 10.301], [7.487, 4.775, 5.054], [0.604, 3.731, 7.611], [3.409, 4.463, 6.046], [5.507, 8.925, 6.889], [6.265, 3.812, 5.612], [5.565, 2.584, 10.723], [3.428, 5.48, 11.233], [0.049, 7.833, 7.909], [9.704, 0.758, 13.246], [2.859, 7.511, 6.507], [9.308, 6.9, 11.624], [9.984, 9.557, 5.908], [8.187, 9.455, 12.179], [9.77, 0.587, 6.4], [8.913, 3.46, 21.678], [1.92, 8.711, 21.685], [7.163, 10.125, 22.164], [3.663, 1.065, 23.693], [9.027, 7.003, 15.11], [0.412, 2.49, 13.451], [3.488, 0.456, 18.2], [5.415, 2.212, 23.266], [6.749, 10.329, 15.206], [1.942, 1.648, 18.927], [3.669, 8.756, 23.644], [10.182, 7.512, 16.596], [3.542, 5.07, 14.008], [1.916, 5.989, 21.876], [7.166, 6.316, 23.688], [7.336, 7.466, 19.837], [7.165, 4.875, 22.162], [1.916, 3.461, 21.681], [0.146, 7.619, 18.724], [5.418, 3.458, 21.68], [3.664, 10.124, 22.167], [7.136, 9.961, 19.849], [8.915, 8.709, 21.682], [10.0, 3.883, 16.378], [0.166, 6.316, 23.69], [5.414, 0.738, 21.878], [7.165, 1.066, 23.688], [0.622, 9.058, 15.752], [8.899, 8.822, 19.418], [6.863, 5.775, 16.133], [8.914, 2.213, 23.264], [3.666, 3.507, 23.638], [5.469, 7.133, 18.188], [1.917, 7.46, 23.268], [1.916, 0.739, 21.877], [0.164, 1.067, 23.691], [3.667, 6.314, 23.689], [3.699, 4.408, 20.019], [7.225, 4.759, 20.024], [2.316, 4.484, 17.855], [0.165, 10.126, 22.166], [3.666, 4.875, 22.162], [3.843, 5.899, 18.351], [10.09, 1.829, 15.856], [1.825, 3.528, 19.484], [0.4, 0.872, 17.5], [8.751, 4.773, 17.864], [3.363, 7.332, 19.606], [9.208, 10.367, 17.955], [5.416, 7.461, 23.264], [1.915, 2.212, 23.266], [0.164, 8.757, 23.642], [2.503, 4.991, 15.699], [3.658, 9.957, 20.011], [0.182, 4.53, 20.095], [8.915, 0.736, 21.876], [8.904, 3.61, 19.513], [5.414, 8.71, 21.679], [7.244, 6.208, 18.256], [5.164, 9.837, 17.88], [5.416, 5.987, 21.874], [8.672, 4.347, 14.997], [7.163, 8.758, 23.638], [3.305, 6.547, 16.59], [7.165, 3.509, 23.64], [0.529, 5.692, 16.337], [0.162, 3.508, 23.637], [0.165, 4.876, 22.163], [8.916, 7.461, 23.267], [8.916, 5.988, 21.876], [7.399, 2.302, 19.195], [5.656, 3.293, 19.597], [8.416, 7.768, 17.619], [5.828, 3.928, 16.054], [7.449, 1.912, 14.126], [0.267, 8.844, 12.502], [4.798, 1.938, 18.508], [2.124, 10.1, 14.904], [7.099, 6.106, 13.514], [1.746, 3.522, 12.349], [1.701, 8.549, 19.594], [10.308, 2.729, 18.252], [5.458, 8.637, 19.527], [7.015, 2.371, 16.28], [5.198, 5.372, 12.564], [6.019, 3.68, 14.114], [3.886, 3.457, 15.962], [1.071, 3.646, 14.954], [1.912, 1.12, 13.61], [2.338, 0.883, 16.378], [1.807, 9.734, 18.046], [7.024, 0.566, 17.582], [0.1, 9.816, 20.148], [3.668, 2.7, 13.758]]}, "run_times": ["melt and quench of 2 cells with the learned potential PET-MAD, 64 runs (166 atoms): 2,068 to 4,930 s each on 4 vCPUs (AMD EPYC, Intel Xeon).", "r²SCAN relaxation in VASP, 128 runs (166 atoms): 1,004 to 11,550 s each on 16 vCPUs (AMD EPYC, Intel Xeon).", "HSE06 single point in VASP, 4 runs (166 atoms): 1,607 to 2,056 s each on 16 vCPUs (AMD EPYC, Intel Xeon)."]}